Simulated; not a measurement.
{"formula": "LiN3", "space_group": "C2/m", "property": "elastic stiffness", "method": {"name": "r²SCAN, from the stresses under strains of about 1% with the atoms relaxed, at 0 K", "program": "dft", "known_error": "In our tests of r²SCAN on semiconductors and insulators without moments, the bulk modulus was typically 6% from the measured one (167 crystals), and the shear modulus 4%, mostly too high (57)."}, "notes": ["The constants are the independent ones, in Voigt's notation, with x along a and y in the plane of a and b.", "The first three moduli are a polycrystal's, as Hill's means of Reuss's and Voigt's bounds, and they give the sound speeds and the Debye temperature. The hydrostatic bulk modulus is a single crystal's, in the limit of zero pressure. The minimum conductivity is Cahill's estimate of what vibrations alone would carry in the same solid fully disordered, at high temperature, and isn't the crystal's.", "An elastically stable crystal can still have unstable vibrations.", "The remaining notes are on the crystal's structure and ground state.", "r²SCAN makes azides too stable beside N₂. So an azide can seem stable though the real one would release energy by giving off N₂.", "The gap in r²SCAN is typically 20 to 30% too narrow, by our tests."], "caution": "Some of these results are doubtful; see the notes after them.", "structure": {"cell": {"a": 5.541, "b": 3.296, "c": 4.849, "beta": 105.03}, "sites": [["Li", "2a", 0, 0, 0], ["N", "2d", 0, 0.5, 0.5], ["N", "4i", 0.3849, 0, 0.2605]], "relaxed_in": "r²SCAN", "starting_structure": "a calculated one from the Materials Project"}, "values": {"bulk_modulus_GPa": 39.5, "shear_modulus_GPa": 17.1, "young_modulus_GPa": 44.9, "poisson_ratio": 0.31, "elastically_stable": true, "elastic_constants_GPa": {"C11": 73.2, "C12": 21.1, "C13": 15.4, "C22": 58.6, "C23": 21.3, "C33": 151, "C44": 3.3, "C55": 24.7, "C66": 21.7, "C15": 10.3, "C25": 2.6, "C35": 29.0, "C46": -3.4}, "density_g_per_cm3": 1.9, "hydrostatic_bulk_modulus_GPa": 34.8, "bulk_modulus_bounds_GPa": [34.8, 44.3], "shear_modulus_bounds_GPa": [9.3, 24.9], "universal_anisotropy_index": 8.6, "bulk_over_shear_modulus": 2.31, "young_moduli_along_x_y_z_GPa": [62.0, 50.0, 111], "linear_compressibilities_along_x_y_z_per_TPa": [10.9, 11.4, 6.47], "longitudinal_sound_speed_km_per_s": 5.73, "transverse_sound_speed_km_per_s": 3.0, "mean_sound_speed_km_per_s": 3.36, "debye_temperature_K": 454, "minimum_lattice_thermal_conductivity_W_per_m_K": 1.3}, "measured": ["The measured bulk modulus is 19.1 ± 1.4 GPa, by compression (quoted by Ramesh Babu and Vaitheeswaran, arXiv:1311.0145, 2013).", "A bulk modulus that is fitted to volumes under pressure depends on how fast the fit lets it rise with pressure, and can be off by several per cent. At room temperature it also tends to lie below its value at 0 K.", "Measured: bulk modulus 19.1 GPa (equation of state).", "Measured: density 1.8 g/cm³.", "Measured: density 1.83 g/cm³ (298 K).", "Measured: density 1.83 g/cm³ (monoclinic)."], "ground_state": {"method": "r²SCAN", "program": "dft", "energy_above_hull_meV_per_atom": 52, "magnetic_order": "none"}, "notes_on_the_results": {"notes": ["The crystal is so anisotropic that its polycrystal's shear modulus, and what follows from that, is only a rough guide."]}, "run_times": {"this_property": ["r²SCAN relaxation in a fixed cell for the elastic constants, 9 runs (4 atoms, 405 k-points): from 7 s (3 steps) to 13 s (4 steps) on 4 vCPUs (AMD EPYC), summing to 88 s."]}}